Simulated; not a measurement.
{"formula": "Ag2Al2Te3Se", "space_group": "C2", "property": "point defect", "of": {"defect": "Sr on Ag's site"}, "method": {"name": "r²SCAN+rVV10 supercell at one k-point, searched from several starting structures in PBEsol, corrected for its size, and set against HSE06's band edges", "program": "VASP 6.6.1, with our DFT code for the band edges and the permittivity, and pydefect 0.10.1 for the correction", "known_error": "Twenty donors' levels were 0.15 eV from measured ones on average, but the seven deeper than 0.1 eV were 0.4 off and the worst 1.4; formation energies were 0.5 eV off for Schottky and Frenkel pairs, nearly all in halides, and a like calculation of neutral oxygen vacancies was 0.8 eV off."}, "notes": ["Charges from +1 to −1 were calculated, in a supercell of 48 atoms whose images lie 11.6 Å apart. There, at one mean-value k-point, away from Γ, VASP relaxed twelve defect structures with PBEsol, and then, with r²SCAN+rVV10, the best at each charge that the defect held. A relaxation stops, often at its first step in the second functional, once it is predicted to gain under 4 meV more in the first or 8 meV in the second, and that gain is counted. One that runs out of steps may have up to 50 meV left. The size correction (after Kumagai and Oba) uses a static permittivity of 9.1 to 9.4 by axis.", "This Sr has its usual valence at a charge of +1, so at −1 the last electrons may be trapped on the host's atoms beside it. Only the nearest neighbours are listed, so longer bonds may be left out.", "The remaining notes are on the crystal's structure and ground state.", "r²SCAN+rVV10 puts Cu's and Ag's filled d levels too high, so such a compound's gap is typically 0.6 to 1.1 eV too narrow, and can close.", "With spin–orbit coupling a gap in r²SCAN+rVV10 is usually too narrow, so it needn't be nearer the real one than the gap without."], "structure": {"cell": {"a": 13.175, "b": 6.289, "c": 6.218, "beta": 117.11}, "sites": [["Ag", "4c", 0.1188, 0, 0.8582], ["Al", "4c", 0.1205, 0.4774, 0.3822], ["Te", "2a", 0, 0.7102, 0], ["Te", "4c", 0.25, 0.7346, 0.7307], ["Se", "2b", 0, 0.27, 0.5]], "relaxed_in": "r²SCAN+rVV10", "starting_structure": "a calculated one from the Open Quantum Materials Database"}, "values": {"host_band_gap_eV": 2.07, "stable_charges": [1, -1], "transition_levels": [{"charges": "+1/-1", "above_valence_band_eV": 1.9, "below_conduction_band_eV": 0.17}], "formation_energy_with_fermi_level_at_valence_band_top_eV": {"+1": 1.01, "-1": 4.8}, "formation_energy_with_fermi_level_in_mid_gap_eV": 2.04, "growth_for_these_energies": {"favours_the_defect": "most", "chemical_potentials_from_elements_at_0_K_eV": {"Sr": -4.37, "Ag": 0.0}, "in_equilibrium_with": ["the phases into which the crystal would decompose, in its place", "elemental Ag", "solid AgAlTe₂ from the Materials Project", "solid Ag₂Te from our own calculations", "solid Al₂Se₃ (structure by analogy)", "solid SrAl₂Se₄ from the Materials Project"]}}, "ground_state": {"method": "r²SCAN+rVV10", "program": "our DFT code", "energy_above_hull_meV_per_atom": 15, "magnetic_order": "none"}, "notes_on_the_results": {"notes": ["Aligned by the mean electrostatic potential, HSE06's valence-band top lies 0.33 eV below r²SCAN+rVV10's, and its conduction-band bottom 0.13 eV above r²SCAN+rVV10's, whose gap is 1.61 eV with the supercell's settings. These values leave out spin–orbit coupling, which narrows the ground state's gap by 0.13 eV. Unless it is said below, a deep level stays put while those edges move, so its depth changes by that edge's shift.", "The level (+1/−1) takes more than one electron at once (negative U), and there the charge 0 lies 0.14 eV higher by a hydrogen-like estimate.", "At a charge of +1, it has 1 Se at 2.87 Å and 3 Te at 3.04 to 3.24 Å, where Ag had 1 Se at 2.67 Å and 3 Te at 2.77 to 2.79 Å, and lies 0.8 Å off the site. At a charge of −1, it has 1 Se at 2.95 Å, 4 Te at 3.12 to 3.57 Å, 2 Al at 3.29 to 3.53 Å and 1 Ag at 3.45 Å, where Ag had 1 Se at 2.67 Å and 3 Te at 2.77 to 2.79 Å, and lies 1.1 Å off the site, and one Se atom has moved 0.9 Å away from the defect's site.", "These energies put the crystal 16 meV per atom above its competing phases of other formulas, which is within the functional's error, so it is taken as level with them, which narrows the chemical potentials' range or fixes them."]}, "run_times": {"this_property": ["Our DFT code, r²SCAN single point, 2 runs (8 atoms): 12 s (48 k-points) and 15 s (180 k-points) on 4 vCPUs (AMD EPYC).", "Our DFT code, r²SCAN single point with band energies, 3 runs (8 atoms): from 7 s (48 k-points, bands at 5 k-points) to 23 s (75 k-points, bands at 4 k-points) on 4 vCPUs, summing to 46 s.", "Our DFT code, HSE06 single point with band energies (8 atoms, 50 k-points, bands at 3 k-points): 1.7 min on 16 vCPUs (AMD EPYC).", "Our DFT code, r²SCAN DFPT Γ-point phonons, permittivity and Born charges with their ground state (8 atoms, 72 k-points, 6×6×6 k-mesh for the density and further k-points of its own for the field's response): 6 s on one H100 GPU.", "pydefect, finite-size charge corrections, 11 runs: 2 to 3 s each on 4 vCPUs (AMD EPYC), summing to 28 s.", "Its runs, timed or not, include those on the perfect crystal, and any on an element, but not those behind its hull of competing phases."]}}